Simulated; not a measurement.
{"formula": "Li2U4W4O25", "space_group": "C2/c", "property": "refractive index and optical absorption", "method": {"name": "r²SCAN with spin–orbit coupling, by independent particles, with the shift that would give HSE06's gap without the coupling, and without excitons, local fields or phonons", "program": "dft", "known_error": "In our tests it missed 15 measured gaps of compounds of Tl, Pb or Bi by 0.4 eV on average, mostly too low, and eight refractive indices were 4% too high."}, "notes": ["Each transition is smeared by 0.1 eV, which limits how well an onset is placed.", "The onsets share the error of HSE06's gap.", "The remaining notes are on the crystal's structure and ground state.", "Where empty 5f levels set the gap, that in r²SCAN can be far narrower than a hybrid functional's, and we haven't tested it against measurement.", "With spin–orbit coupling a gap in r²SCAN is usually too narrow, so it needn't be nearer the real one than the gap without."], "caution": "Some of these results are doubtful; see the notes after them.", "structure": {"cell": {"a": 14.016, "b": 6.353, "c": 22.274, "beta": 98.95}, "sites": [["Li", "8f", 0.108, 0.461, 0.446], ["U", "4a", 0, 0, 0], ["U", "4e", 0, 0.0458, 0.25], ["U", "8f", 0.2072, 0.0458, 0.6556], ["W", "8f", 0.0807, 0.5033, 0.1873], ["W", "8f", 0.2203, 0.0063, 0.9125], ["O", "4e", 0, 0.4379, 0.25], ["O", "8f", 0.0095, 0.4824, 0.8739], ["O", "8f", 0.0151, 0.2724, 0.4822], ["O", "8f", 0.0875, 0.2103, 0.7124], ["O", "8f", 0.0912, 0.0407, 0.3168], ["O", "8f", 0.1074, 0.2105, 0.1906], ["O", "8f", 0.1128, 0.0461, 0.5867], ["O", "8f", 0.1131, 0.0747, 0.9443], ["O", "8f", 0.189, 0.4282, 0.6509], ["O", "8f", 0.1924, 0.4814, 0.0241], ["O", "8f", 0.1985, 0.2834, 0.4024], ["O", "8f", 0.2042, 0.4608, 0.275], ["O", "8f", 0.23, 0.2679, 0.8752]], "relaxed_in": "r²SCAN", "starting_structure": "a measured one from the Crystallography Open Database"}, "values": {"refractive_index_at_long_wavelengths": 2.03, "electronic_permittivity": 4.14, "refractive_index_at_589_nm": 2.1, "refractive_index_at_589_nm_by_polarisation": {"at 8° from c": 2.06, "nearly perpendicular to the bc plane": 2.09, "along b": 2.14}, "birefringence_at_long_wavelengths": 0.068, "birefringence_at_589_nm": 0.078, "abbe_number": 21, "onset_of_direct_absorption_at_1_per_μm_eV": 3.66, "onset_above_band_gap_eV": 0.15, "onset_of_direct_absorption_at_10_per_μm_eV": 4.17, "direct_absorption_at_589_nm_per_μm": 0, "efficiency_of_an_ideal_solar_cell_0.5_μm_thick_by_direct_absorption_percent": 0.7}, "ground_state": {"method": "r²SCAN", "program": "dft", "energy_above_hull_meV_per_atom": 0, "magnetic_order": "none"}, "notes_on_the_results": {"notes": ["Every transition is moved up by 1.53 eV, which without the coupling would make the least direct gap 3.95 eV, as in HSE06. The coupling narrows r²SCAN's least direct gap by 0.37 eV, to 2.05 eV, which the shift makes 3.58 eV. It narrows r²SCAN's band gap by 0.37 eV, and the same change turns the 3.88 eV in HSE06 into 3.51 eV.", "Some polarisation reaches 1 per μm at 3.61 eV, and at 3.78 eV all of them do, a spread of 0.16 eV. The first polarisation lies along b and the last at 37° from c, 90° apart.", "Up to 11 eV, the mean ε₂, smoothed by 0.1 eV, has peaks of 4.7 at 7.7 eV and 4.3 at 10.6 eV.", "Without the coupling, by the same functional and shift, absorption would reach 1 per μm at 4.00 eV, which is 0.12 eV above its band gap of 3.88 eV; the spread between polarisations would be 0.22 eV; the index at 589 nm would be 2.13; the Abbe number would be 23.2; a film's efficiency would be 0.0%.", "With an empty 5f shell, the real absorption can begin far under HSE06's gap. UO₃'s begins about 1 eV under it (Wei et al., Chem. Sci. 16, 6744, 2025), and uranyl salts absorb from 2.5 eV (Skrodzki et al., Sci. Rep. 8, 11629, 2018), though our HSE06 gives UO₂F₂ a gap of 5.0 eV. r²SCAN misplaces the f levels of uranium, so the transitions from or to them are unreliable.", "A uranyl group also absorbs light from about 2.5 eV (Skrodzki et al., 2018, Sci. Rep. 8, 11629), by an excitation within the group, which a band gap leaves out.", "The remaining notes are on the crystal's structure and ground state.", "The ground state's band edges weren't searched for again with spin–orbit coupling, so its gap with that may be too wide."]}, "run_times": {"this_property": ["r²SCAN single point (70 atoms, 12 k-points): 14 s on 16 vCPUs (AMD EPYC).", "HSE06 single point with band energies (70 atoms, 9 k-points, bands at 6 k-points): 10 min on 32 vCPUs (AMD EPYC).", "r²SCAN+SOC single point with band energies (70 atoms, 12 k-points, with a search for the band edges over many further k-points): 2.5 min on 16 vCPUs (Intel Xeon).", "r²SCAN+SOC single point with independent-particle optics (70 atoms, 12 k-points, 96-point k-mesh for the optics, 688 empty bands): 1.9 h on 32 vCPUs (Intel Xeon).", "r²SCAN single point with independent-particle optics, 2 runs (70 atoms, 612 bands): 4.6 min (25 k-points, k·p interpolation between the k-points) and 5.3 min (12 k-points, 96-point k-mesh for the optics) on 16 vCPUs (Intel Xeon).", "Together these used 69 vCPU-hours."]}}